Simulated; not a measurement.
{"formula": "Sn2WF8", "space_group": "C2/m", "property": "a calculation that gave no result", "of": {"calculation": "magnetocrystalline anisotropy", "settings": {"functional": "r2SCAN", "self-consistent": false}}, "method": {"name": "magnetocrystalline anisotropy, for the crystal as relaxed in r²SCAN+U+rVV10 (U = 3 eV on W)", "program": "dft"}, "notes": ["The remaining notes are on the crystal's structure and ground state.", "The magnetic orders were compared without spin–orbit coupling, which is strong on W, and can change which is lowest.", "r²SCAN+U+rVV10 can choose the wrong magnetic order, or give one to a crystal that really has none."], "caution": "The crystal's structure or ground state is in some doubt; see the notes after the results.", "structure": {"cell": {"a": 9.408, "b": 7.469, "c": 5.381, "beta": 106.75}, "sites": [["Sn", "4i", 0.3607, 0, 0.6983], ["W", "2a", 0, 0, 0], ["F", "4i", 0.118, 0, 0.7549], ["F", "4i", 0.3948, 0, 0.1004], ["F", "8j", 0.1236, 0.1962, 0.2049]], "relaxed_in": "r²SCAN+U+rVV10 (U = 3 eV on W)", "starting_structure": "a calculated one from the Alexandria database"}, "ground_state": {"method": "r²SCAN+U+rVV10", "program": "dft", "energy_above_hull_meV_per_atom": 9, "magnetic_order": "ferromagnetic", "kind_of_order_is_decided_in_this_method": false}, "notes_on_the_results": {"notes": ["The anisotropy is not settled, since second variation couldn't be solved, and self-consistent runs alone aren't made for an order of so low a symmetry. The finest k-mesh has 75 points, with a smearing of 0.05 eV.", "The remaining notes are on the crystal's structure and ground state.", "The lowest calculated mixture of competing phases rests on the fitted energy of W, with which that metal's compounds are usually off by 0.1 eV for each of its atoms, and seldom by over 0.3. Alloys and other metal-rich compounds of W are left out in r²SCAN+U+rVV10, and one of them might lower the mixture.", "The magnetic order is undecided, since the lowest states are too close to rank with confidence.", "The gap depends on the order: in r²SCAN+U+rVV10 and on the same k-points, another state, with opposed spins and no net moment, has a gap that is 0.09 eV wider.", "The gap in r²SCAN+U+rVV10 may be too narrow, but a U on Mo or W can also open a gap in a crystal that is really a metal."]}, "run_times": {"this_calculation": ["r²SCAN single point with force-theorem magnetic anisotropy, stopped by an error (11 atoms, 60 k-points, spin-polarised): 18 s on 16 vCPUs (AMD EPYC).", "r²SCAN single point, 2 runs (11 atoms, spin-polarised): 23 s (60 k-points) and 28 s (75 k-points) on 4 vCPUs (AMD EPYC).", "pymatgen, Ewald sums of magnetic dipoles: 1 s on 4 vCPUs (AMD EPYC).", "Together these used 8.3 vCPU-minutes."]}}